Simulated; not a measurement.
{"formula": "EuAl2S4", "space_group": "Cccm", "property": "band gap and magnetic moments under pressure", "method": {"name": "r²SCAN, from cells of slightly less and more volume with the shape and atoms relaxed, at 0 K", "program": "dft", "known_error": "In our tests of r²SCAN on nine mostly stiff crystals without moments, the gap's dE/d ln V was on average 1.0 eV from the measured one and its dE/dP 7 meV per GPa, though a soft crystal's error per GPa can be many times that, and those tests say nothing of a magnet's slopes."}, "notes": ["The remaining notes are on the crystal's structure and ground state.", "r²SCAN can make the volume of a compound of divalent Eu 5% too small.", "r²SCAN puts europium's filled 4f states too high, so the real gap may be much wider than r²SCAN's.", "r²SCAN can choose the wrong magnetic order, or give one to a crystal that really has none."], "caution": "The crystal's structure or ground state is in some doubt; see the notes after the results.", "structure": {"cell": {"a": 5.941, "b": 10.419, "c": 10.451}, "sites": [["Eu", "4a", 0, 0, 0.25], ["Al", "8l", 0.0011, 0.2611, 0], ["S", "8k", 0.25, 0.25, 0.1635], ["S", "8l", 0.2332, 0.9129, 0]], "relaxed_in": "r²SCAN", "starting_structure": "a calculated one from the Materials Project"}, "values": {"gap_slope_with_pressure_meV_per_GPa": -92.2, "gap_slope_with_log_volume_eV": 3.63, "least_direct_gap_slope_with_log_volume_eV": 3.68, "log_moment_slope_with_log_volume": 0.01, "hydrostatic_bulk_modulus_GPa": 39.4}, "ground_state": {"method": "r²SCAN", "program": "dft", "energy_above_hull_meV_per_atom": 0, "band_gap_eV": 1.15, "magnetic_order": "ferromagnetic", "kind_of_order_is_decided_in_this_method": false}, "notes_on_the_results": {"notes": ["With 2% less and more volume (steps of 0.02 in ln V), and the shape and atoms relaxed, in the same magnetic order, the pressure changes by +0.83 and −0.75 GPa, which is a bulk modulus of 39.4 GPa. Each 1% of volume changes a by 0.16%, b by 0.43% and c by 0.41%.", "The r²SCAN gap changes by −72 meV when squeezed and by +73 meV when stretched, so dE/d ln V is 3.63 eV and dE/dP is −92.2 meV per GPa.", "The least direct gap changes by −73 meV when squeezed and by +74 meV when stretched, so its dE/d ln V is 3.68 eV and its dE/dP is −93.3 meV per GPa.", "The integral of the spin density's size, which is 1.02 μB per atom, changes by −0.02% when squeezed and by +0.01% when stretched, so d ln m/d ln V is 0.01. The net moment doesn't change.", "The remaining notes are on the crystal's structure and ground state.", "The magnetic order is undecided, since the lowest states are too close to rank with confidence.", "The gap depends on the order: in r²SCAN and on the same k-points, another state, with opposed spins and no net moment, has a gap that is 0.10 eV wider."]}, "run_times": {"this_property": ["r²SCAN relaxation in a fixed cell, 6 runs (14 atoms, 120 k-points, spin-polarised): from 14 s (1 step) to 26 s (4 steps) on 16 vCPUs (AMD EPYC), summing to 2.1 min.", "r²SCAN single point with band energies, 3 runs (14 atoms, 120 k-points, bands at 53 k-points, spin-polarised): 15 to 20 s each on 16 vCPUs (AMD EPYC), summing to 53 s.", "Together these used 48 vCPU-minutes."]}}